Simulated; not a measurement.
{"formula": "Rb2NaAl3F12", "space_group": "P2_1/m", "property": "band gap", "method": {"name": "HSE06, without phonons or spin–orbit coupling, but for the values that name the coupling", "program": "dft"}, "notes": ["Coordinates of k are in the reciprocal axes of the conventional cell."], "structure": {"cell": {"a": 7.081, "b": 6.982, "c": 9.822, "beta": 90.88}, "sites": [["Rb", "2e", 0.0041, 0.25, 0.3858], ["Rb", "2e", 0.5254, 0.25, 0.1399], ["Na", "2e", 0.2143, 0.25, 0.7446], ["Al", "2a", 0, 0, 0], ["Al", "2d", 0.5, 0, 0.5], ["Al", "2e", 0.7054, 0.25, 0.7741], ["F", "2e", 0.0787, 0.25, 0.0054], ["F", "2e", 0.4906, 0.25, 0.8622], ["F", "2e", 0.5139, 0.25, 0.4438], ["F", "2e", 0.9117, 0.25, 0.6797], ["F", "4f", 0.1368, 0.5343, 0.8546], ["F", "4f", 0.2052, 0.564, 0.109], ["F", "4f", 0.2751, 0.0407, 0.5674], ["F", "4f", 0.3918, 0.5583, 0.3345]], "relaxed_in": "r²SCAN", "starting_structure": "a measured one from the Crystallography Open Database"}, "values": {"band_gap_eV": 9.35, "gap_type": "direct", "valence_top_at": "Γ", "conduction_bottom_at": "Γ", "least_direct_gap_eV": 9.35, "band_gap_with_spin_orbit_eV": 9.35}, "ground_state": {"method": "r²SCAN", "program": "dft", "energy_above_hull_meV_per_atom": 0, "band_gap_eV": 8.0, "magnetic_order": "none"}, "notes_on_the_results": {"notes": ["The valence bands are as high at a point near k = (0, 0.2, 0), to within 0.01 eV.", "Spin–orbit coupling doesn't change the gap in r²SCAN on this structure, and so is taken not to change HSE06's."], "on_the_method": {"known_error": "In our tests on 19 halides to which it gave over 6 eV, HSE06 was 2 eV narrower than the measured gap on average."}}, "run_times": {"this_property": ["HSE06 single point with band energies (36 atoms, 12 k-points, bands at 8 k-points): 41 s on 16 vCPUs (AMD EPYC).", "r²SCAN+SOC single point with band energies (36 atoms, 24 k-points, with a search for the band edges over many further k-points): 32 s on 16 vCPUs (AMD EPYC).", "Together these used 19 vCPU-minutes.", "Of these, the runs added for a study of the band edges with spin–orbit coupling (methods run: r²SCAN+SOC) used 8.5 vCPU-minutes.", "A calculation may also rest on runs that weren't added for it."]}}